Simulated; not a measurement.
{"formula": "Ca7Al3N2", "space_group": "Cmmm", "property": "electric field gradients and quadrupole couplings", "method": {"name": "r²SCAN", "program": "dft", "known_error": "In our tests on 74 crystals, 83 quadrupole couplings of various elements lay typically 10% from the measured ones, and within 25% four times in five, though small ones can be far off."}, "notes": ["The gradients are for atoms at rest. Vzz is the tensor's principal value of largest size. A coupling is the size of eQVzz/h, for the isotope's tabulated quadrupole moment Q (Stone, IAEA, INDC(NDS)-0833, 2021). A site's number counts its element's sites in the structure's order."], "caution": "Some of these results are doubtful; see the notes after them.", "structure": {"cell": {"a": 4.781, "b": 24.349, "c": 4.916}, "sites": [["Ca", "2a", 0, 0, 0], ["Ca", "4i", 0, 0.1978, 0], ["Ca", "4i", 0, 0.3994, 0], ["Ca", "4j", 0, 0.101, 0.5], ["Al", "2c", 0.5, 0, 0.5], ["Al", "4j", 0, 0.2828, 0.5], ["N", "4i", 0, 0.103, 0]], "relaxed_in": "r²SCAN", "starting_structure": "a calculated one, made by putting other elements into a structure from the Materials Project or the Crystallography Open Database and relaxing it with the learned potential PET-OMat"}, "values": {"sites": {"Ca1": {"Vzz_1e21_V_per_m2": -6.78, "asymmetry": 0.0, "isotope": "43Ca", "quadrupole_coupling_size_MHz": 6.69, "highest_NQR_line_MHz": 1.43}, "Ca2": {"Vzz_1e21_V_per_m2": -4.74, "asymmetry": 0.22, "isotope": "43Ca", "quadrupole_coupling_size_MHz": 4.68, "highest_NQR_line_MHz": 0.998}, "Ca3": {"Vzz_1e21_V_per_m2": -9.86, "asymmetry": 0.01, "isotope": "43Ca", "quadrupole_coupling_size_MHz": 9.73, "highest_NQR_line_MHz": 2.08}, "Ca4": {"Vzz_1e21_V_per_m2": -8.43, "asymmetry": 0.12, "isotope": "43Ca", "quadrupole_coupling_size_MHz": 8.32, "highest_NQR_line_MHz": 1.78}, "Al1": {"Vzz_1e21_V_per_m2": -2.25, "asymmetry": 0.33, "Vzz_axis": "along b", "isotope": "27Al", "quadrupole_coupling_size_MHz": 7.96, "highest_NQR_line_MHz": 2.34}, "Al2": {"Vzz_1e21_V_per_m2": 0.95, "asymmetry": 0.76, "Vzz_axis": "along b", "isotope": "27Al", "quadrupole_coupling_size_MHz": 3.37, "highest_NQR_line_MHz": 0.926}, "N": {"Vzz_1e21_V_per_m2": 0.8, "asymmetry": 0.67, "isotope": "14N", "quadrupole_coupling_size_MHz": 0.395, "highest_NQR_line_MHz": 0.363}}}, "ground_state": {"method": "r²SCAN", "program": "dft", "energy_above_hull_meV_per_atom": 27, "magnetic_order": "none"}, "notes_on_the_results": {"notes": ["At Al1, a coarser mesh of k-points changes the gradient by 11%.", "At Al2, a coarser mesh of k-points changes the gradient by 12%.", "By Löwdin's projections, Al1's p orbital along the axis of Vzz holds 1.04 electrons, and the two across it 0.84 each on average; Al2's p orbital along the axis of Vzz holds 0.83 electrons, and the two across it 0.87 each on average. These counts move charge from anions to cations, so they compare only between sites with like neighbours, and to about 0.03 electron. In our tests such counts followed large changes of a gradient, but not always those of about 10%.", "At Ca1, Ca2, Ca3, Ca4 and N, a coarser mesh of k-points may change the gradient by up to a quarter, or by 0.04 × 10²¹ V/m² where it is small."]}, "run_times": {"this_property": ["r²SCAN single point with electric field gradients, 2 runs (12 atoms): 8 s (384 k-points) and 12 s (720 k-points) on 16 vCPUs (AMD EPYC).", "r²SCAN single point (12 atoms, 384 k-points): 11 s on 16 vCPUs (AMD EPYC).", "Together these used 8.3 vCPU-minutes."]}}